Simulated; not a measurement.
{"formula": "MgTiPdIn", "space_group": "P4mm", "property": "relaxed structure and formation energy", "method": {"name": "r²SCAN", "program": "dft", "known_error": "On alloys and other crystals with few anions or none in our tests, it missed measured formation enthalpies by 0.05 eV per atom and volumes by 1.5% on average. Its competing phases and elements may have used any of our builds. Put on one zero, their energies agreed within 0.13 meV per atom in nine of ten, but about one magnetic run in fifty ended in another state."}, "notes": ["A learned potential took the relaxation's first steps, and DFT finished it. No distortion of lower symmetry was looked for, except any that an order of spins or orbitals brings, so the crystal may be unstable against one.", "The hull is built from a list of measured and predicted phases of these elements, in the same method. Most of those were relaxed by a learned potential and then loosely by DFT, which in a few left the potential's cell as it was.", "In our tests the cohesive energies of 22 transition metals missed by 0.4 eV per atom on average, and a compound carries its elements' errors in proportion.", "The states at the Fermi level are averaged over about 0.1 eV.", "Our list of phases has no other structure of this formula, so none was compared.", "r²SCAN can give a metal moments that are too large, or that the real one lacks, and can choose the wrong order."], "caution": "Some of these results are doubtful; see the notes after them.", "values": {"formation_energy_eV_per_atom": -0.424, "energy_above_hull_meV_per_atom": 66, "cohesive_energy_eV_per_atom": 3.65, "band_gap_eV": 0.0, "states_at_fermi_level_per_eV_per_atom": 0.58, "unenhanced_sommerfeld_coefficient_mJ_per_K2_per_mol_of_atoms": 1.36, "density_g_per_cm3": 6.7, "volume_Å3_per_atom": 18.17, "magnetic_order": "ferromagnetic", "kind_of_order_is_decided_in_this_method": false, "net_moment_μB_per_formula_unit": 1.04, "dimensions_of_bonding": 3, "is_polar": true, "nearest_neighbours_Å": {"Ti–Pd": 2.72, "Mg–Pd": 2.74, "Ti–In": 3.02}, "neighbours": {"Mg": "4 Pd at 2.74 Å, 4 Mg at 3.06 Å and 4 In at 3.18 Å", "Ti": "4 Pd at 2.72 Å, 4 In at 3.02 Å and 4 Ti at 3.06 Å", "Pd": "4 Ti at 2.72 Å, 4 Mg at 2.74 Å and 4 Pd at 3.06 Å [distorted cuboctahedron]", "In": "4 Ti at 3.02 Å, 4 In at 3.06 Å and 4 Mg at 3.18 Å [cuboctahedron]"}, "shortest_distances_of_other_pairs_Å": {"Mg–Ti": 3.33, "Pd–In": 3.76}, "lowest_mixture_of_other_formulas": [{"formula": "TiIn", "space_group": "P4/mmm", "share_of_atoms": 0.5, "formation_energy_eV_per_atom": -0.263, "structure_is_from": "the Materials Project"}, {"formula": "MgPd", "space_group": "Pm-3m", "share_of_atoms": 0.5, "formation_energy_eV_per_atom": -0.717, "structure_is_from": "the Materials Project"}], "energy_above_that_mixture_meV_per_atom": 66}, "structure": {"cell": {"a": 3.059, "c": 7.768}, "sites": [["Mg", "1a", 0, 0, 0], ["Ti", "1a", 0, 0, 0.429], ["Pd", "1b", 0.5, 0.5, 0.2167], ["In", "1b", 0.5, 0.5, 0.7004]], "relaxed_in": "r²SCAN", "before_relaxation": {"source": "a calculated one from the Alexandria database", "space_group": "P4mm", "cell": {"a": 3.098, "c": 7.733}, "sites": [["Mg", "1a", 0, 0, 0], ["Ti", "1a", 0, 0, 0.4271], ["Pd", "1b", 0.5, 0.5, 0.2185], ["In", "1b", 0.5, 0.5, 0.6967]]}}, "notes_on_the_results": {"notes": ["The formation energy is relative to hcp Mg, ω-Ti (lower in r²SCAN than its usual form), fcc Pd (ferromagnetic in r²SCAN, unlike the real metal; the moments lower that metal by about 10 meV per Pd atom) and tetragonal In.", "The magnetic order is undecided, since the lowest states are too close to rank with confidence."]}, "run_times": {"relaxation_and_ground_state": ["The learned potential PET-MAD, first guess at the structure, which DFT may not use (4 atoms): 15 s on 4 vCPUs (AMD EPYC).", "r²SCAN single point, 12 runs: from 6 s (4 atoms, 128 k-points, spin-polarised) to 34 s (8 atoms, 400 k-points, spin-polarised, light settings) on 4 vCPUs (AMD EPYC), summing to 3.0 min.", "r²SCAN single point, 4 runs (spin-polarised): from 15 s (16 atoms, 192 k-points, light settings) to 74 s (16 atoms, 768 k-points) on 16 vCPUs (AMD EPYC), summing to 2.2 min.", "r²SCAN relaxation (4 atoms, 486 k-points, spin-polarised, 5 steps): 16 s on 4 vCPUs (AMD EPYC).", "r²SCAN relaxation, 6 runs (spin-polarised): from 13 s (8 atoms, 288 k-points, 4 steps) to 2.1 min (16 atoms, 768 k-points, 4 steps) on 16 vCPUs, summing to 4.3 min.", "r²SCAN single point (8 atoms, 400 k-points, spin-polarised, light settings): 78 s on 4 vCPUs (AMD EPYC).", "r²SCAN single point with band energies (4 atoms, 3,072 k-points, bands at 270 k-points, spin-polarised): 19 s on 16 vCPUs (AMD EPYC).", "Together these used 2.2 vCPU-hours."]}}